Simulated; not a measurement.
{"formula": "La3GaO6", "space_group": "Cmc2_1", "property": "effective masses", "method": {"name": "r²SCAN without spin–orbit coupling or phonons, as the bare bands' conductivity masses, averaged over each edge's carriers at 300 K", "program": "The DFT code and BoltzTraP2 26.3.1"}, "notes": ["A carrier's mass is the harmonic mean over directions.", "The distance to the next band is the least at one k-point, among the states within 0.1 eV of the edge.", "Coordinates of k are in the reciprocal axes of the conventional cell.", "The remaining notes are on the crystal's structure and ground state.", "The gap in r²SCAN is typically 20 to 30% too narrow, by our tests."], "caution": "Some of these results are doubtful; see the notes after them.", "values": {"electron_mass_mₑ": 0.72, "electron_masses_by_direction_mₑ": {"along a": 0.63, "along b": 0.72, "along c": 0.85}, "electron_density_of_states_mass_mₑ": 0.68, "effective_density_of_conduction_states_at_300_K_per_cm3": 1.4e+19, "conduction_bottom_at": "Γ", "distance_to_the_next_conduction_band_eV": 0.55, "hole_mass_mₑ": 4.7, "hole_masses_by_direction_mₑ": {"along c": 2.1, "along a": 10, "along b": 15}, "hole_density_of_states_mass_mₑ": 8.0, "effective_density_of_valence_states_at_300_K_per_cm3": 5.7e+20, "valence_top_at": "zone-boundary point k = (0.5, 0.5, 0)", "distance_to_the_next_valence_band_eV": 0.01}, "structure": {"cell": {"a": 9.403, "b": 11.829, "c": 5.684}, "sites": [["La", "4a", 0, 0.1053, 0], ["La", "8b", 0.1937, 0.3929, 0.0375], ["Ga", "4a", 0, 0.3085, 0.5751], ["O", "4a", 0, 0.286, 0.2537], ["O", "4a", 0, 0.4547, 0.6992], ["O", "8b", 0.1516, 0.2402, 0.7364], ["O", "8b", 0.159, 0.0114, 0.2719]], "relaxed_in": "r²SCAN", "starting_structure": "a calculated one from the Materials Project"}, "ground_state": {"method": "r²SCAN", "program": "dft", "energy_above_hull_meV_per_atom": 0, "magnetic_order": "none"}, "notes_on_the_results": {"on_the_method": {"known_error": "We have no test on bands as narrow as its holes', whose masses depend strongly on the functional, and whose real carriers often hop as small polarons, while in our tests the electrons' masses of 12 semiconductors were 8% off HSE06's."}}, "run_times": {"this_property": ["r²SCAN single point with band energies, 5 runs (20 atoms, 32 k-points): from 14 s (bands at 39 k-points) to 1.9 min (bands at 320 k-points) on 16 vCPUs, summing to 6.2 min.", "r²SCAN single point with band energies (20 atoms, 32 k-points, bands at 19 k-points): 59 s on 4 vCPUs (AMD EPYC).", "BoltzTraP2, band interpolation and Boltzmann transport (20 atoms, 11 bands, 508 irreducible k-points): 20 s on 4 vCPUs (AMD EPYC).", "Together these used 1.7 vCPU-hours."]}}